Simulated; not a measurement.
{"film": "amorphous Ga–Zn oxide (Ga:Zn = 1:5)", "defect": "one H in an oxygen vacancy", "series": "Single H atoms in oxygen vacancies in amorphous Ga–Zn oxide (Ga:Zn = 1:5), from site to site", "method": "Plane-wave PAW DFT in our DFT code, at the one k-point (¼, ¼, ¼) and at the film's own fixed lattice. r²SCAN found the structures, with the middle of a smooth cutoff at 330 eV in the searches and then at 540 eV. HSE06, DD-PBE0 and HISS are single points at those structures, at 510 eV. DD-PBE0 has 1/ε∞ = 0.288 of exact exchange, by the film's calculated ε∞, and HISS is a double range-separated hybrid. An even number of electrons was relaxed without spin, and then tested for a lower magnetic state in r²SCAN, but in the hybrids only at saddles with a narrow gap. \"HSE06, relaxed\" is no single point, but has each structure converged again in HSE06. At each charge DFT relaxed starting structures about the site, and for a full shell that stayed there a learned potential proposed more. The lowest form at the site was taken, which needn't be the lowest in the cell. Where hops were searched, it then settled, step by step, into any lower minimum that it reaches with its electrons kept, either over less than 0.2 eV or, if that minimum is no hop away, by a way no higher than its lowest hop. Values are for the settled form unless they say otherwise. Only forms with the H on metal were searched, and a hydroxyl beside trapped electrons may lie lower. Further electrons count as the defect's if a metal within 4.2 Å of the H has a good share of them, so their trap may be a new bond beside it. Some starts at −1 moved metals or an O by 1 to 3 Å to make room for one, and how fast such a form arises is unknown. The learned potential followed up only the first round of those starts, and only where that gave a new or lower form. A formation energy has the Fermi level at the conduction edge, counts O from ½O₂ and H from ½H₂ at rest, and has Kumagai and Oba's correction for a charge's images. A level (q/q′) is the Fermi level at which those charges tie. Levels are counted from the same method's conduction edge in the perfect cell, with its atoms at rest, so a negative one is in the gap and a positive one in the band. That edge is at Γ, from a 2×2×2 mesh. Electrons that spread over more than a quarter of the atoms are the band's, and give no value. Atoms' shares and charges, lengths and harmonic wavenumbers are r²SCAN's. A free energy adds the ideal gas and three modes for each atom that comes or goes, and no other change in the film's vibrations or edges. To see whether the glass itself had relaxed, each full shell's form was undone, with any missing O put back in the best of up to 25 holes. A form one hop away wasn't, and may include such a gain. It's the end of one of the lowest few hops, and others may end lower. In, Ga and Zn count as bonded to O within 2.65, 2.35 and 2.5 Å, and to H within 2.45, 2.2 and 2.25. A bond to O is broken or made if it passes that by 0.15 Å on both sides. Coordinates are in Å from the O, the vacant site, the H or the middle of two H.", "film's_making": "The film is modelled by 7 cubic, periodic and stoichiometric cells of 150 atoms, with no surface and no hydrogen of their own. A learned potential cooled each from a melt, at 30 K/ps from 1,900 to 700 K, at no pressure. Most compositions were cooled more slowly, but those like this one then tend to crystallise. 1 more of this film's cells was dropped for beginning to crystallise. r²SCAN relaxed the cells to zero pressure, though a cube keeps a shear stress of about 1 GPa, and aged them: it put a vacancy (neutral, and +2) or a proton at each O, or a hydride beside each metal atom, relaxed, undid that and relaxed again, and kept any form that was over 0.04 eV lower with no O–O or metal–metal bond. A wider search can still find lower ones. A sputtered or ALD film isn't made so, and its structure may differ.", "known_errors": "At 34 sites r²SCAN's search was repeated with twice the effort and another seed. Of their 60 forms, 49 kept their energy within 0.05 eV. Seven came out lower, by up to 0.4 eV (about 30% of r²SCAN's gap), and four higher, by up to 0.75. Forms in five compositions were relaxed again in cells eight times as large, in r²SCAN at the lower cutoff and with no new search. Some bare vacancies then gave their electrons to the band, and fell by 0.4 to 1.5 eV (30% of r²SCAN's gap or more), so the small cell can hold forms that a film wouldn't. They were all three neutral ones whose filled level lay within 0.3 eV of the conduction edge, three of 13 from there to 0.7, and seven of nine at +1 within 0.6, but none of 13 deeper forms. With electrons kept at the defect, 39 levels moved by 0.05 eV (root mean square; 4% of that gap), and 81 formation energies by 0.06, but 20 others, in which more than five atoms move over 0.5 Å, by 0.18 (15%). At the same structures, 16 r²SCAN levels differed in VASP by 0.04 eV, and 40 formation energies by 0.07 (root mean squares; 3 and 5% of the gap). From each method's conduction edge, 29 levels lay on average 0.57 eV higher in r²SCAN than in the RPA with G₀W₀'s edge, and 0.40 higher in HSE06 (19 and 14% of G₀W₀'s gap). DD-PBE0's and HISS's differed from the RPA's by 2 and 5% of it (root mean squares), though their gaps are 17% wider. Those tests were made before starts that rearrange the film were added at −1. With about twice the starts, that form's energy then stayed within 0.05 eV at 11 of 16 sites, fell at two, by up to 0.7 eV (about half of r²SCAN's gap), and rose at three, by up to 0.5. In cells eight times as large, 20 forms with two electrons trapped beside one H were relaxed again too. Five of the nine whose filled level lay over r²SCAN's conduction edge or within 0.3 eV of it gave them to the band, but none of 11 deeper ones. With their electrons kept, their levels moved by 0.05 eV (root mean square; 3% of r²SCAN's gap). ", "lab_check": "We found no measured thermodynamic level or formation energy of this defect in an amorphous film, so those and their trends with composition are unchecked. In crystalline ZnO, r²SCAN makes H on an O site a shallow donor, as is observed. Five of hydrogen's harmonic wavenumbers in crystalline ZnO and In₂O₃ were 5.3% from measured ones in r²SCAN (root mean square, with the stretches' anharmonicity taken out), which just misses our bar of 5%. This defect's two were 8% low and 5% high. HSE06's gap of amorphous InGaZnO₄ is 21% under measured ones, and DD-PBE0's and HISS's are 8 to 9% over.", "cell": {"atoms": "Ga12 Zn60 O78", "side_Å": 12.29, "film's_density_g/cm³": 5.27}, "site": "cell 7, site 147 (Zn4), an O that was chosen at random, apart from its cell's others", "that_O_in_the_perfect_film": {"its_metals_(and_how_many_O_each_has)": "Zn at 1.96 Å (4 O), Zn at 2.00 Å (4 O), Zn at 2.02 Å (4 O), Zn at 2.03 Å (4 O)", "Bader_charge_e": -1.28, "electron's_potential_energy_over_the_mean_at_O_eV": -0.12, "atoms_within_3.5_Å_xyz": "O 0.00 0.00 0.00; Zn -0.05 1.57 -1.17; Zn 0.49 -1.35 -1.39; Zn -1.71 -0.03 1.08; Zn 1.55 -0.31 1.27; O 0.53 -1.41 2.53; O -2.21 -1.93 1.06; O -0.39 -0.76 -3.09; O 2.44 1.41 1.56; O -1.42 0.88 2.81; O -1.84 1.71 -2.14; O 1.26 1.55 -2.62; O -0.49 -3.05 -1.30; O 0.01 3.34 -0.36; O 2.36 -1.48 -1.88"}, "cell's_gap_eV": {"r²SCAN": 1.29, "HSE06": 2.47, "DD-PBE0": 3.54, "HISS": 3.37, "HSE06, relaxed": 2.52}, "calculated_static_permittivity_in_the_correction": 11.1, "charges": [{"charge": "+1", "starting_structures": "28", "hydrogen_is": "H on metal", "hydrogen": [{"nearest_O_Å": 2.888, "its_metals": "Zn at 1.78 Å (3 O), Zn at 1.78 Å (3 O), Zn at 1.85 Å (3 O)", "Bader_charge_e": -0.47}], "from_the_chosen_site_Å": 0.42, "film's_change": {"furthest_move": "Zn by 1.02 Å", "move_over_0.5_Å": "6 Zn and 7 O", "bonds_broken": "6 Zn–O", "bonds_made": "6 Zn–O"}, "atoms_within_3.5_Å_xyz": "H 0.00 0.00 0.00; Zn 0.38 -1.36 -1.08; Zn 0.61 0.12 1.67; Zn -0.30 1.58 -0.91; O -0.56 -0.75 -2.73; O 1.09 1.48 -2.27; O 1.99 1.45 1.59; O -0.95 0.91 2.67; O 2.21 -1.60 -1.57; O 0.23 -1.43 2.80; O -2.07 1.63 -1.75; O -0.75 -2.95 -0.99; Zn -2.55 0.01 2.15; O -0.31 3.34 -0.10", "H's_wavenumbers_cm⁻¹": [1278, 978, 622], "formation_energy_eV": {"r²SCAN": 3.02, "HSE06": 3.1, "DD-PBE0": 3.54, "HISS": 3.49, "HSE06, relaxed": 3.1}, "of_which_the_images'_correction_in_r²SCAN_eV": 0.11, "to_add_for_a_free_energy_eV": {"note": "Those two gases can't be in equilibrium together. In H₂, water sets a far lower potential for O, which wasn't calculated."}}, {"charge": "0", "starting_structures": "5, of which 4 gave electrons to the conduction band", "hydrogen_is": "H on metal", "hydrogen": [{"nearest_O_Å": 2.827, "its_metals": "Zn at 1.68 Å (3 O), Zn at 1.68 Å (3 O)", "Bader_charge_e": -0.45}], "trapped_electrons": {"of_the_highest_filled_level": "Zn with 3 O has 22% (and gains 0.29 e), Zn with 3 O has 22% (and gains 0.31 e)", "closest_of_those_metals": "Zn–Zn at 2.75 Å, against 3.04 in the perfect film"}, "from_the_chosen_site_Å": 0.95, "film's_change": {"furthest_move": "Zn by 0.31 Å"}, "trapped_electrons'_Kohn–Sham_level_eV": {"r²SCAN": 0.11, "HSE06": -0.47, "DD-PBE0": -1.42, "HISS": -1.0, "HSE06, relaxed": -0.43}, "formation_energy_eV": {"r²SCAN": 4.32, "HSE06": 4.27, "DD-PBE0": 4.33, "HISS": 4.62, "HSE06, relaxed": 4.26}}, {"charge": "−1", "starting_structures": "47, of which 22 gave electrons to the conduction band, 5 trapped their charge elsewhere in the film and 5 went to another place or bonding", "hydrogen_is": "H on metal", "hydrogen": [{"nearest_O_Å": 2.746, "its_metals": "Zn at 1.63 Å (3 O), Zn at 1.65 Å (3 O)", "Bader_charge_e": -0.45}], "trapped_electrons": {"of_the_highest_filled_level": "Zn with 3 O has 19% (and gains 0.57 e), Zn with 3 O has 15% (and gains 0.40 e), Zn with 4 O has 6% (and gains 0.11 e)", "closest_of_those_metals": "Zn–Zn at 2.61 Å, against 3.22 in the perfect film"}, "from_the_chosen_site_Å": 0.89, "film's_change": {"furthest_move": "Zn by 0.44 Å", "bonds_made": "1 Zn–O"}, "atoms_within_3.5_Å_xyz": "H 0.00 0.00 0.00; Zn -0.04 -0.87 -1.38; Zn 1.04 0.03 1.28; Zn -1.16 2.10 -0.98; O -0.09 -0.83 2.62; Zn -2.48 0.84 0.89; O 1.80 -0.99 -1.95; O 1.67 1.89 1.60; O -1.14 -2.49 -1.29; O 2.98 -0.49 0.87; O -1.08 -0.22 -2.97; O 0.42 2.07 -2.37; O -2.77 -1.16 1.04; Zn -1.41 -2.17 1.97", "H's_wavenumbers_cm⁻¹": [1762, 861, 445], "trapped_electrons'_Kohn–Sham_level_eV": {"r²SCAN": 0.03, "HSE06": -0.53, "DD-PBE0": -1.44, "HISS": -0.94, "HSE06, relaxed": -0.6}, "formation_energy_eV": {"r²SCAN": 4.68, "HSE06": 4.35, "DD-PBE0": 3.97, "HISS": 4.39, "HSE06, relaxed": 4.32}, "of_which_the_images'_correction_in_r²SCAN_eV": 0.11, "to_add_for_a_free_energy_eV": {"for its H, against 0.05 bar of H₂": {"100 °C": 0.3}, "note": "Those two gases can't be in equilibrium together. In H₂, water sets a far lower potential for O, which wasn't calculated."}}], "level_(+1/−1)_from_the_conduction_edge_eV": {"r²SCAN": 0.83, "HSE06": 0.62, "DD-PBE0": 0.21, "HISS": 0.45, "HSE06, relaxed": 0.61}, "stable_charge_at_the_conduction_edge,_before_any_hop": {"r²SCAN": "+1", "HSE06": "+1", "DD-PBE0": "+1", "HISS": "+1", "HSE06, relaxed": "+1"}, "those_methods_agree_on_it": true, "formation_energy_of_this_site's_vacancy_with_no_H,_before_any_settling_elsewhere,_by_charge_eV": {"+2": {"r²SCAN": 4.27, "HSE06": 4.63, "DD-PBE0": 5.57, "HISS": 5.63, "HSE06, relaxed": 4.66}, "0": {"r²SCAN": 3.57, "HSE06": 3.42, "DD-PBE0": 3.47, "HISS": 3.66, "HSE06, relaxed": 3.42}}, "energy_of_filling_it_from_H₂,_for_each_H,_with_electrons_at_the_conduction_edge_eV": {"from charge 0 to +1": {"r²SCAN": -0.55, "HSE06": -0.32, "DD-PBE0": 0.07, "HISS": -0.17, "HSE06, relaxed": -0.31}, "from charge +2 to +1": {"r²SCAN": -1.25, "HSE06": -1.53, "DD-PBE0": -2.03, "HISS": -2.13, "HSE06, relaxed": -1.56}}, "notes": ["At charge 0, in r²SCAN, HSE06 and relaxed HSE06, the highest filled level lies over the conduction edge or within 0.6 eV of it, so in a larger cell the band may take its electrons.", "At charge −1, in r²SCAN, the highest filled level lies over the conduction edge or within 0.3 eV of it, so in a larger cell the band may take its electrons.", "At charge −1, a start in which the vacancy or its H went to another place or bonding lay 0.5 eV lower in the search."], "note_on_the_runs": "A run of rough relaxations has up to four, with the time of all and the steps of the longest.", "run_times": ["rough r²SCAN relaxations of a search, in our DFT code, 35 runs (150 atoms): 59 to 1,241 s each on 4 vCPUs (AMD EPYC, Intel Xeon).", "relaxations with a learned potential, and not DFT (150 atoms): 4 s on one shared H100.", "r²SCAN relaxation and single point, in our DFT code, 4 runs (150 atoms): 238 to 473 s each on 8 vCPUs (AMD EPYC, Intel Xeon).", "single points in HSE06, DD-PBE0, HISS, with the search for lower states, in our DFT code, 2 runs (150 atoms): 960 to 1,027 s each on 16 vCPUs (Intel Xeon 6975P-C).", "HSE06 relaxation and single point, in our DFT code, 2 runs (150 atoms): 739 to 744 s each on 16 vCPUs (Intel Xeon 6975P-C).", "r²SCAN force constants by finite differences, in our DFT code, 3 runs (150 atoms): 197 to 472 s each on 8 vCPUs (Intel Xeon).", "single points in HSE06, DD-PBE0, HISS, with the search for lower states, in our DFT code (150 atoms): 119 s on one H100.", "HSE06 relaxation and single point, in our DFT code (150 atoms): 67 s on one H100.", "the molecule O₂ in each method, in our DFT code (2 atoms): 270 s on 8 vCPUs (AMD EPYC).", "the molecule H₂ in each method, in our DFT code (2 atoms): 46 s on one H200.", "rough r²SCAN relaxations of a search, in our DFT code (150 atoms): 8 s on one H200.", "r²SCAN relaxation and single point, in our DFT code (150 atoms): 10 s on one H200.", "single points in HSE06, DD-PBE0, HISS, with the search for lower states, in our DFT code (150 atoms): 32 s on one H200.", "HSE06 relaxation and single point, in our DFT code (150 atoms): 17 s on one H200.", "single points in r²SCAN, HSE06, DD-PBE0, HISS, with the search for lower states, in our DFT code (150 atoms): 103 s on one H200.", "single points in HSE06, with the search for lower states, in our DFT code (150 atoms): 28 s on one H200."]}